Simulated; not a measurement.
{"formula": "FeAu3O6", "space_group": "C2/m", "property": "magnetocrystalline anisotropy and orbital moments", "method": {"name": "r²SCAN with spin–orbit coupling, in the projected form, by second variation", "program": "dft", "known_error": "On insulators with first-row d³ or high-spin d⁵ ions in our tests, it missed the measured anisotropy by up to 0.35 meV per magnetic atom. On eight of those in the DFT code, second variation missed by up to 0.13 meV, which was half of that crystal's measured value, and gave the wrong sign for one with a tiny anisotropy. r²SCAN has no unique form for spins that can tilt. On 60 random magnets with small cells, in the DFT code but with older PAW data and coarser k-meshes, the spin–orbit part in its multicollinear form, which we trust less, differed from the projected form's by a median of 21%, and had the other sign for 6. In the projected form, second variation came within 10% of self-consistent runs for 56 of the 58 of those that had both."}, "notes": ["In the calculated order, spins are opposed in all of the Fe–Fe pairs at 4.38 Å and in none at 5.64 Å. The real crystal's pattern can be another.", "With so heavy an element, second variation can be a third off a self-consistent result.", "The anisotropy is for 0 K, and includes the dipolar energy. We haven't tested the orbital moments against measurements.", "An element's sites are numbered as they come in the structure.", "The remaining notes are on the crystal's structure and ground state.", "In our tests on oxides, the gap in r²SCAN with a U missed measured ones by 0.5 eV on average, and was about as often too wide as too narrow.", "r²SCAN+U can choose the wrong magnetic order, or give one to a crystal that really has none."], "values": {"anisotropy_constant_MJ_per_m3": 0.045, "anisotropy_energy_meV_per_magnetic_atom": 0.036, "hard_axis": "[1 0 −3]", "direction_is_clear_of_the_known_error": false, "orbital_moments_μB": {"spins along [203]": {"Fe": 0.034, "Au1": 0.009, "O1": 0.002, "O2": 0.002}, "spins along b": {"Fe": 0.031, "Au1": 0.006, "O1": 0.006, "O2": 0.003}}}, "structure": {"cell": {"a": 9.36, "b": 6.309, "c": 4.382, "beta": 90.78}, "sites": [["Fe", "2a", 0, 0, 0], ["Au", "2b", 0, 0.5, 0], ["Au", "4f", 0.25, 0.25, 0.5], ["O", "4i", 0.1721, 0, 0.7172], ["O", "8j", 0.0837, 0.2486, 0.217]], "relaxed_in": "r²SCAN+U (U = 2.5 eV on Fe)", "starting_structure": "a guess, made by putting other elements into another crystal's structure, and relaxing or resizing it with learned potentials"}, "ground_state": {"method": "r²SCAN+U", "program": "dft", "energy_above_hull_meV_per_atom": 0, "magnetic_order": "antiferromagnetic"}, "notes_on_the_results": {"notes": ["Spin–orbit coupling is added to the collinear state by second variation. In r²SCAN the spin moments within atomic spheres are Fe ±3.82, Au1 ±0.03, O1 ±0.05, O2 ±0.08 μB. This calculation leaves out the U, so its moments and gap differ from the ground state's. Without spin–orbit coupling, and on a rough k-mesh, the gap is about 1.0 eV.", "The easiest direction comes out as [203]. Spins along b cost 0.036 meV per magnetic atom more, and along [1 0 −3], the hardest, 1.437. The barrier between the first two is K = 0.045 MJ/m³, to within about 0.006 from the k-points and their smearing. K is less than semilocal functionals usually miss by in an insulator, so which direction is easier isn't settled.", "In meV per magnetic atom, the energy along b less that along [203] is made of +0.066 from spin–orbit coupling in second variation and −0.029 from the dipolar fields between the atoms (without a sample's shape). Half the change in each element's spin–orbit energy is Fe −0.070, Au +0.139, O +0.008. That splits what two elements cause together equally between them, and would add up to the first part if second order were exact.", "Orbital moments are means over a site's atoms, projected on orthogonalised (Löwdin) atomic orbitals, in second variation, and positive where parallel to the atom's spin.", "The dipolar part is summed over the spin density of the run without spin–orbit coupling. It leaves out each atom's field on itself, taking an atom to be all the points that lie nearest to it. With touching spheres as the atoms, it would be −0.018 meV per magnetic atom, in place of −0.029.", "In its projected form, r²SCAN sees the spin density only along the direction that is being tested, so a tilt of the spins away from that direction has no exchange field.", "The finest k-mesh has 384 points, with a smearing of 0.05 eV. The directions are compared by their free energies at that smearing. The PAW data and the cutoff, of 594 eV, are the defaults of the DFT code."]}, "run_times": {"this_property": ["r²SCAN single point (20 atoms, 48 k-points, spin-polarised): 37 s on 4 vCPUs (Intel Xeon).", "NumPy and SciPy, dipolar sum over the spin density: 20 s on 4 vCPUs (Intel Xeon).", "r²SCAN single point with force-theorem magnetic anisotropy, continued from the converged state (20 atoms, 48 k-points, 384-point k-mesh for the non-self-consistent bands, spin-polarised): 5.5 min on 4 vCPUs (Intel Xeon).", "Together these used 26 vCPU-minutes."]}}